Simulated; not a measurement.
{"formula": "Fe2P", "space_group": "P-62m", "property": "the elastic constants, and the bulk, shear and Young's moduli", "method": {"name": "small strains, starting from the crystal as relaxed in OFR2", "program": "VASP 6.6.1", "run_in": "OFR2", "as_run": ["VASP strained the relaxed crystal, in OFR2."], "in_general": "The cell is strained slightly along each independent direction, its atoms are relaxed, and the elastic constants are read from the stresses, in the ground state's own method and magnetic order. The moduli are Hill's means for a dense polycrystal at 0 K. They say how a perfect crystal gives at first, and nothing of when it yields or breaks. Our DFT code, VASP or ABINIT gives the forces and stresses, and our own scripts fit the constants to them. Outside our DFT code they also relax the atoms, and they correct VASP's stress for its cutoff."}, "notes": ["VASP strained the relaxed crystal, in OFR2."], "caution": "Some of these results are doubtful; see the notes after them.", "values": {"bulk_modulus_in_GPa": null, "shear_modulus_in_GPa": null, "Young's_modulus_in_GPa": null}, "structure": {"cell": {"a": 5.762, "c": 3.394}, "sites": [["Fe", "3f", 0.4116, 0, 0], ["Fe", "3g", 0.7424, 0, 0.5], ["P", "1a", 0, 0, 0], ["P", "2d", "1/3", "2/3", 0.5]], "relaxed_in": "OFR2", "starting_structure": "a measured one from the Crystallography Open Database"}, "notes_on_the_results": {"notes": ["Stiffness: no reliable result. A strained cell lies 2.3 meV per atom lower than it would if its stress were linear in the strain, so the stresses give no reliable elastic constants. That can happen where a strain lets an open shell's orbitals or spins settle into another state, or where the crystal is near an instability.", "A linear fit to the stresses all the same gives, in GPa, C₁₁ = 377, C₁₂ = 161, C₁₃ = 173, C₃₃ = 346, C₄₄ = 121 (atoms relaxed under strains of about 2%, x along a and y in the plane of a and b). Hill's mean of those gives a bulk modulus of 235 GPa and a shear modulus of 109 GPa. These numbers may be far off, and don't count as results."]}, "run_times": {"this_calculation": ["The learned potential PET-OMat, finite-difference Hessian to precondition DFT's relaxation, 5 runs (9 atoms): 8 to 10 s each on 4 vCPUs (Intel Xeon), summing to 44 s.", "VASP, OFR2 relaxation in a fixed cell for the elastic constants, 5 runs (9 atoms, 1,700 k-points, spin-polarised): from 19 min (2 steps) to 2.2 h (4 steps) on 32 vCPUs, summing to 5.0 h.", "Together these used 159 vCPU-hours."]}}